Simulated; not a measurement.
{"property": "binding of a point defect to a dislocation", "host": "GaN", "host_structure": "wurtzite", "dislocation": "threading edge (a-type) dislocation", "burgers_vector": "1/3⟨11-20⟩, 3.18 Å long", "line": "[0001]", "glide_plane": "{1-100}", "form": "8 ring (rings as seen along the line), which in r²SCAN lies 0.12 eV/Å above the lowest form found", "defect": "In in place of Ga", "series": ["Substitutes for Ga, and its vacancy, at the threading edge (a-type) dislocation (8 ring) in GaN, by defect", "In in place of Ga at the dislocations of GaN, by dislocation"], "definition": "The defect's energy in the perfect crystal less that at its best place found at the core, each over the same cell without it, so that a positive value means attraction. The defect is defined by the atoms added and removed, and may take any shape. The main value has the Fermi level at the middle of each method's own gap, and on each side the charge that HSE06 makes stable there, among those found. The cores' own bands keep their filling.", "cell": "A periodic cell of 680 atoms, 10.4 Å long along the line, has two straight dislocations of opposite sign. Each lies 18 Å from the nearest other, and the cell was strained to cancel its mean stress, except along the line. One dislocation takes the defect.", "method": "Plane-wave PAW DFT in our DFT code, at 0 K, with no vibrations or spin–orbit coupling. Every run has a cutoff of 330 eV (the middle of its fade, and below the program's default for many elements) and Gaussian smearing of 0.01 eV. r²SCAN relaxed the structures, at its own lattice. The values in HSE06 and a dielectric-dependent r²SCAN hybrid (18.4% exact exchange, which is 1/ε∞ in r²SCAN) are single points on those. Each supercell's energy follows our DFT code's search for lower electronic states, magnetic ones included. The reference is a perfect supercell of 672 atoms with the same length along the line. Forces are under 0.02 eV/Å, at the k-point (¼, ¼, ¼). Charged cells have Kumagai and Oba's correction, with r²SCAN's static permittivity (a mean of 9.9), and the two cells are aligned by the potential at the atoms farthest from the cores. A charge counts only where our own test finds its carriers bound to the defect, and not spread through the cell or along a core. A carrier that only a hybrid's own relaxation would trap is missed.", "search": "At the core the learned potential PET-MAD made 61 relaxations, from unlike sites and from random leaps. At each charge of the main search another learned potential relaxed 41 starts. DFT relaxed 6 structures: the lowest of those and some sites picked for their strain or bonding. The perfect crystal was searched likewise, with 3 in DFT.", "known_errors": "This kind of calculation missed its small check against measurements. In Si, r²SCAN binds neutral O 44% and neutral B 90% more strongly than measured, and neutral Au 53% more weakly, though measurements average over sites. A weaker check of sites, mostly against images of nitride alloys, passed with 9 of 10: in eight cases in GaN, AlN and diamond (four from one experiment) r²SCAN puts the solute on the observed side of the core, as its size alone would, and in GaN it picks the dislocation that gathers more Al, but not the one that gathers more Mg. Binding energies in other hosts, and the charge levels, are unchecked. In 15 repeats, a cell with 1.8 times the atoms changed r²SCAN's binding by 0.025 eV (3%) on average, and by up to 0.08 eV (20%) for a charged dopant in GaAs. In 5, a longer line changed it by 0.016 eV (1%) on average. In 29 random cases, two searches from different seeds, one twice as wide and neither with exchanges of atoms, gave main values within 0.05 eV in 25. For a vacancy and an interstitial in SiC they differed by 0.6 and 0.7 eV (19 and 66%). In 6 cases the energy at some charge differed by over 0.1 eV, so the other charges and the levels are less sure. On 67 bindings in 14 semiconductors, r²SCAN in VASP differed by 0.024 eV (2%) on average, and at most by 0.18 eV (43%), for Cu in InP. That leaves out five in which VASP ended in another spin state, and those in which it gave no value. In 58 tests of r²SCAN, PBEsol and RPBE on small cells, these settings gave forces within 0.5% of those at 600 eV with the default cores.", "doubts": ["Some of these results are doubtful; see the notes after them."], "charge": {"at_the_core": 0, "in_the_perfect_crystal": 0}, "binding_energy_eV": {"r²SCAN": 1.37, "HSE06": 1.33, "dielectric-dependent r²SCAN hybrid": 1.41}, "agreement": "All find attraction. They span 0.08 eV, or 6% of their mean size.", "by_charge": {"+2": {"r²SCAN at the core": "not calculated", "r²SCAN in the perfect crystal": "leaves holes in a band"}, "0": {"r²SCAN at the core": "5 N at 2.19–2.56 Å, 0.0 μB", "r²SCAN in the perfect crystal": "4 N at 2.11–2.12 Å, 0.0 μB", "binding_eV": {"r²SCAN": 1.37, "HSE06": 1.33}}, "−2": {"r²SCAN at the core": "not calculated", "r²SCAN in the perfect crystal": "leaves electrons in a band"}}, "charge_levels": {"about": "Transitions between the charges that count, in eV above the perfect crystal's valence edge, so with no shallow, hydrogen-like ones. HSE06 has only the charges that r²SCAN makes stable in or near its gap, at the core or in the crystal. The core's are given only within the window in which the clean core stays neutral, as judged by the clean array's bands and by opening or forming a bond to trap two carriers, with like trials of one. Here it's narrowed by a deeper trap, which separate runs found by relaxing a guest's charged form without the guest.", "r²SCAN": {"crystal's_gap": 2.37, "in_the_perfect_crystal": "none found", "window": [0.5, 2.03], "at_the_core": "none found", "binding_eV_with_the_Fermi_level_at_the_window's_ends": [1.37, 1.37]}, "HSE06": {"crystal's_gap": 3.21, "in_the_perfect_crystal": "none found", "window": [0.65, 2.76], "at_the_core": "none found", "binding_eV_with_the_Fermi_level_at_the_window's_ends": [1.33, 1.33]}}, "by_place": {"about": "r²SCAN's binding at each unlike place that it relaxed, with the charge 0 there and in the perfect crystal.", "columns": ["x from the core's middle (Å)", "y", "the clean site's volume (% over the crystal's)", "nearest atoms", "binding (eV)"], "rows": [[-1.8, 1.5, 10.4, "5 N at 2.19–2.56 Å", 1.37], [-0.1, 2.3, 15.6, "4 N at 2.17–2.30 Å", 1.35], [1.6, 1.4, 10.7, "5 N at 2.18–2.43 Å", 1.24], [0.3, 0.0, 6.8, "4 N at 2.12–2.36 Å", 0.28], [-12.0, 0.3, -1.0, "4 N at 2.10–2.11 Å", -0.09, "between the dislocations"], [1.4, -1.4, -8.3, "4 N at 2.06–2.09 Å", -0.74]]}, "structures_in_r²SCAN": {"about": "Of the main states. Atoms are given in Å from the guest, with z along the line, and at the core y normal to {1-100}. The crystal's nearest neighbours are 1.95 Å apart. A Löwdin charge depends on its basis, and suits only a comparison of the two places.", "clean_core": {"period_ang": 5.18, "in_5.18_ang_of_line": {"rings_of_3_4_5_or_7_atoms": {}, "atoms_without_their_four_usual_neighbours": {"Ga bonded to 3 N": 1, "N bonded to 3 Ga": 1}}, "shortest_and_longest_bonds_ang": {"Ga–N": [1.82, 2.22]}, "least_and_greatest_bond_angle_deg": [90, 129]}, "at_the_core": {"ang_from_the_core's_middle": 2.4, "side": "away from the extra half-plane (stretched)", "clean_site's_Voronoi_volume_percent_over_the_crystal's": 10.4, "clean_site's_neighbours": {"N": 4}, "electron's_potential_energy_at_the_clean_site_over_the_far_atoms'_eV": -0.33, "nearest_atoms": "5 N at 2.19–2.56 Å", "ang_off_its_site": 0.24, "host_atoms_that_moved_over_0.3_bonds": 0, "Lowdin_charge_e": 1.02, "moment_added_to_the_cell_muB": 0.0, "atoms": ["In 0.00 0.00 0.00", "N -1.10 -1.79 -0.60", "N -0.15 0.07 2.20", "N 1.98 0.97 -0.53", "N -1.92 1.12 -0.55", "N 1.63 -1.90 -0.55", "Ga 0.21 -2.98 0.07", "N -0.26 0.03 -3.08", "Ga -1.05 -1.74 -2.51", "Ga 1.96 0.97 -2.46", "Ga -1.87 1.12 -2.49", "Ga 1.80 2.81 0.11", "Ga -1.00 -1.70 2.71", "Ga -1.74 2.93 0.10", "Ga 1.74 0.91 2.79", "Ga -1.83 1.12 2.71"]}, "in_the_perfect_crystal": {"nearest_atoms": "4 N at 2.11–2.12 Å", "ang_off_its_site": 0.01, "host_atoms_that_moved_over_0.3_bonds": 0, "Lowdin_charge_e": 0.99, "moment_added_to_the_cell_muB": 0.0, "relaxation_volume_from_the_cell's_pressure_ang3": 7.5, "atoms": ["In 0.00 0.00 0.00", "N -1.73 -1.00 -0.68", "N 1.73 -1.00 -0.68", "N 0.00 2.00 -0.68", "N 0.00 0.00 2.12", "N 0.00 0.00 -3.20", "Ga 1.62 -0.93 -2.61", "Ga -1.62 -0.93 -2.61", "Ga 0.00 1.87 -2.61", "Ga -1.61 -0.93 2.64", "Ga 1.61 -0.93 2.64", "Ga -1.62 -2.79 0.01", "Ga 1.62 -2.79 0.01", "Ga 0.00 1.86 2.64", "Ga -3.23 -0.01 0.01", "Ga 3.23 -0.01 0.01", "Ga -1.61 2.80 0.01", "Ga 1.61 2.80 0.01"]}}, "notes_on_the_results": {"doubts": ["With the guest replaced by Ga again, the dislocation relaxed up to 0.29 eV below the clean cell in r²SCAN. In every method such a fall is taken off the binding of each state whose core has changed in that way, which the main one's hasn't. A state that is only about halfway there is unsure by the whole fall, and a level includes any difference between its two charges' falls."]}, "run_times": ["r²SCAN relaxation of the host alone in the dipole's cell, with a search for lower electronic states, in our DFT code (680 atoms): 1,029 s on 32 vCPUs (AMD EPYC).", "a search of a defect's sites and shapes, with the learned potential PET-MAD, 2 runs (672 to 680 atoms): 259 to 326 s each on 16 vCPUs (AMD EPYC).", "r²SCAN relaxation of the defect in the dipole's cell, with a search for lower electronic states, in our DFT code, 6 runs (680 atoms): 39 to 49 s each on one H100.", "relaxations with a learned potential, and not DFT, 6 runs (672 to 680 atoms): 6 to 26 s each on one shared H100.", "r²SCAN relaxation of the host after the guest has left, in the dipole's cell, with a search for lower electronic states, in our DFT code, 2 runs (680 atoms): 45 to 53 s each on one H100.", "HSE06 single point of the defect in the dipole's cell, with a search for lower electronic states, in our DFT code (680 atoms): 88 s on one H100.", "HSE06 single point of the host alone in the dipole's cell, with a search for lower electronic states, in our DFT code (680 atoms): 77 s on one H200.", "r²SCAN relaxation of carriers that the clean core traps, in the dipole's cell, with a search for lower electronic states, in our DFT code, 2 runs (680 atoms): 3,060 to 13,334 s each on 32 vCPUs (AMD EPYC).", "r²SCAN relaxation of carriers that the clean core traps, in the dipole's cell, with a search for lower electronic states, in our DFT code, 7 runs (680 atoms): 47 to 89 s each on one H100.", "HSE06 single point of carriers that the clean core traps, in the dipole's cell, with a search for lower electronic states, in our DFT code (680 atoms): 86 s on one H100.", "dielectric-dependent r²SCAN hybrid single point of the defect in the dipole's cell, with a search for lower electronic states, in our DFT code (680 atoms): 109 s on one H100.", "dielectric-dependent r²SCAN hybrid single point of the host alone in the dipole's cell, with a search for lower electronic states, in our DFT code (680 atoms): 110 s on one H100.", "r²SCAN relaxation of the host alone in the perfect supercell, with a search for lower electronic states, in our DFT code (672 atoms): 531 s on 32 vCPUs (AMD EPYC).", "r²SCAN relaxation of the defect in the perfect supercell, with a search for lower electronic states, in our DFT code, 3 runs (672 atoms): 36 to 47 s each on one H100.", "HSE06 single point of the defect in the perfect supercell, with a search for lower electronic states, in our DFT code (672 atoms): 83 s on one H100.", "HSE06 single point of the host alone in the perfect supercell, with a search for lower electronic states, in our DFT code (672 atoms): 81 s on one H100.", "dielectric-dependent r²SCAN hybrid single point of the defect in the perfect supercell, with a search for lower electronic states, in our DFT code (672 atoms): 107 s on one H100.", "dielectric-dependent r²SCAN hybrid single point of the host alone in the perfect supercell, with a search for lower electronic states, in our DFT code (672 atoms): 99 s on one H200."]}